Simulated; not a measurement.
{"formula": "GaP", "crystal": "GaP", "space_group": "F-43m", "property": "how much a point defect lowers the lattice thermal conductivity", "of": {"defect": "C on P's site", "site": "4c (0.25, 0.25, 0.25)", "charge": -1, "unpaired_electrons": 0, "guest's_distance_from_that_site_in_r²SCAN_Å": 0.0, "masses_amu": {"C": 12.0, "P": 31.0}, "1e20_per_cm3_as_percent_of_the_atoms": 0.2}, "series": ["Defects on P's site in GaP, at a charge of −1, as scatterers of heat", "C on P's site in GaP, at each charge, as a scatterer of heat", "C on P's site in different crystals, at a charge of −1, as a scatterer of heat"], "method": {"programs": "VASP 6.6.1 for the forces, phono3py 4.13 for three-phonon scattering and the Boltzmann equation, FourPhonon 1.3 for four-phonon scattering, and our own scripts for the sum over the three lowest branches, isotope scattering (by Tamura's formula), relaxations, force constants and T-matrix", "steps": ["The defect's spin and starting structure were taken from a separate search of ours in VASP, among several structures. By that search's energies in r²SCAN, set against HSE06's band edges, this is its stable charge for Fermi levels from 0.06 to 2.26 eV above the valence-band top, in a gap of 2.26 eV.", "It was relaxed in r²SCAN in supercells of 64 and 216 sites, and from r²SCAN's structure in HSE06 and in PBEsol in 64, each at that method's own lattice constants, in a uniform background charge. Since one k-point can distort a defect in the small supercell, r²SCAN relaxed it there with 4 symmetric ones, and the force that one alone then leaves was taken out of the other two methods' relaxations. Its distances and stretching constants are given for the large supercell in r²SCAN, and for the small one in the other two.", "In each of those, force constants were calculated for the guest and its first neighbours, and for any far-moved or spin-bearing atoms and their neighbours, by moves of ±0.02 Å, with symmetry used for equivalent atoms. In r²SCAN's small supercell that was done for the nearest 17 atoms, out to about the second neighbours, and every method takes the outer ones' part from there. HSE06 and PBEsol take the change from the small supercell to the large one from r²SCAN. Further out, to about 11 Å, the change in the force constants comes from the defect's strain and the pure crystal's third-order constants.", "Each phonon's rate of scattering is the T-matrix's, which holds to all orders for one defect in an endless crystal (after Mingo and others, 2010). It's averaged over the defect's orientations, multiplied by the concentration, and added to the phonon's other rates. A rate that is given for a frequency is a weighted mean over the phonons within about 12% of it, each scaled to it as the fourth power (or within about 20% and as the square, for the pure crystal's). So near a sharp resonance it can be far from the rate at that very frequency. Mass and bonds interfere, so their separate parts don't add up to the whole. A resonance here is a frequency at which one scattering channel's phase shift rises through an odd multiple of π/2, where that channel scatters as strongly as it can. It may be sharp or very broad, and is counted only if the shift goes on by at least 0.1π before it falls back. The shifts are found with the crystal's spectrum smoothed over about 0.2% of its highest frequency, so a resonance that needs a sharper feature of that spectrum, such as a flat band's edge, isn't counted. In 200 tests on coarser grids of frequencies and wavevectors, 96% gave the same result within 3%. In the others the lowest resonance moved by up to 60%, or was found on only one grid.", "The pure crystal was relaxed in each method, at 0 K and with no thermal expansion. HSE06's was relaxed in r²SCAN with the hybrid's change in the forces and stress added, as found in a supercell of 64 atoms.", "Its harmonic force constants come from moving each atom by ±0.02 Å, in r²SCAN in a supercell of 216 atoms. HSE06's and PBEsol's are those, plus the method's own difference from r²SCAN in 64 atoms. Each supercell has one k-point, away from Γ, and a cutoff of 420 eV. The host's Ga has its d shell in the PAW core. The dipoles' long-range part has VASP's Born charges in PBEsol, and the electronic permittivity in r²SCAN from our DFT code. It's multiplied by 1.02 in HSE06 and 0.89 in PBEsol, as fitted to their distant force constants.", "Its third- and fourth-order constants were fitted to the forces in small, randomly shaken supercells, in r²SCAN and in PBEsol. HSE06 has no fit of its own. It takes r²SCAN's, with the third order multiplied by 1.01, the ratio of the two methods' cubic forces in one shaken supercell.", "The conductivity is the lattice's alone, with three-phonon, four-phonon and natural isotope scattering, and is a mean over directions unless one is named. Relaxation times were summed over a mesh of 29,791 wavevectors, except in the three lowest branches, which our own script summed over 6,000 distinct ones that crowd towards Γ. There the three- and four-phonon rates are interpolated, with the three-phonon ones near Γ calculated on meshes two and four times as fine. For longer waves than were calculated, both are taken to fall as the square of the frequency. What the full solution of the Boltzmann equation adds to the relaxation times' result was taken from a mesh of 9,261 wavevectors, and the tunnelling between branches was added."], "known_error": "This method missed our pass mark against measurements at 300 K. For 11 impurities that give few free carriers, r²SCAN's added thermal resistivity is typically off by a factor of 1.6, either way, where the mark was 1.5. The worst three are off by 2.5 to 3, and the conductivity itself typically by 22%. Of 21 pairs of their samples that differ clearly, 15 are in the right order. A twelfth impurity gave no result. It's much worse for dopants that give free carriers. For five in Si, 3C-SiC and GaN, the measured added resistivity is typically four times r²SCAN's, and can be far more, probably because the carriers' own scattering is left out. So these values aren't those of a crystal with that many free carriers. The change in the force constants is cut off beyond the nearest atoms, in every method alike. Against r²SCAN's own forces for a frozen sound wave, on ten dopants, that put the bonds' part of the scattering off by about 10% in the middle of the acoustic band, and by a typical factor of 1.5 (2.7 at worst) at the lowest frequencies tested, either way. Against published calculations of 12 defects, r²SCAN's added resistivity is within 40% for nine. For three shallow dopants it's about two to four times smaller than theirs, which we haven't explained."}, "results": {"r²SCAN": {"mean_conductivity_at_300_K_without_free_carriers_W_per_m_K": {"pure": 103, "1e17 per cm³": 103, "1e18 per cm³": 102, "1e19 per cm³": 99.0, "1e20 per cm³": 78.6, "1e21 per cm³": 39.5}, "defects_per_cm3_that_lower_it_by": {"a tenth": 3.2e+19, "half": 4.8e+20}, "with_1e20_defects_per_cm3": {"fall_at_300_K_percent": 23, "added_thermal_resistivity_at_300_K_m_K_per_kW": 3.0, "conductivity_at_300_K_with_part_of_the_scattering_W_per_m_K": {"the change of mass alone": 96.6, "the change of the bonds alone": 78.1}, "other_conductivities_W_per_m_K": {"at 200 K": {"pure": 173, "with_defects": 120}, "at 400 K": {"pure": 71.1, "with_defects": 57.9}, "at 600 K": {"pure": 42.1, "with_defects": 36.9}, "with boundaries that limit free paths to 20 nm, at 300 K": {"pure": 8.03, "with_defects": 7.06}, "with boundaries that limit free paths to 100 nm, at 300 K": {"pure": 22.3, "with_defects": 17.9}, "with boundaries that limit free paths to 1000 nm, at 300 K": {"pure": 58.9, "with_defects": 44.5}}, "below_which_half_of_the_heat_is_carried_by_relaxation_times_at_300_K": {"frequency_THz": {"pure": 2.1}, "free_path_nm": {"pure": 770}}, "mean_scattering_rates_of_phonons_at_300_K_per_ns": {"0.5 THz": {"by_the_defects": 0.0014, "by_their_mass_alone": 0.00066, "by_their_bonds_alone": 0.00081, "in_the_pure_crystal": 0.77}, "1 THz": {"by_the_defects": 0.031, "by_their_mass_alone": 0.011, "by_their_bonds_alone": 0.022, "in_the_pure_crystal": 5.0}, "1.5 THz": {"by_the_defects": 0.23, "by_their_mass_alone": 0.062, "by_their_bonds_alone": 0.2, "in_the_pure_crystal": 3.6}, "2 THz": {"by_the_defects": 1.3, "by_their_mass_alone": 0.23, "by_their_bonds_alone": 1.3, "in_the_pure_crystal": 3.9}, "3 THz": {"by_the_defects": 21, "by_their_mass_alone": 2.2, "by_their_bonds_alone": 21, "in_the_pure_crystal": 28}, "4 THz": {"by_the_defects": 70, "by_their_mass_alone": 2.0, "by_their_bonds_alone": 65, "in_the_pure_crystal": 160}}}, "lowest_resonance": "none up to 4.2 THz, below which over 90% of the pure crystal's heat is carried", "the_guest's_neighbours": [{"to": "4 Ga", "distance_Å": 2.04, "stretching_constant_eV_per_Å2": 7.7}], "P's_neighbours_in_the_pure_crystal": [{"to": "4 Ga", "distance_Å": 2.37, "stretching_constant_eV_per_Å2": 6.4}], "principal_stiffnesses_against_moving_that_atom_alone_eV_per_Å2": {"C": [15.7, 15.7, 15.7], "P in the pure crystal": [13.1, 13.1, 13.1]}}, "HSE06": {"mean_conductivity_at_300_K_without_free_carriers_W_per_m_K": {"pure": 113, "1e17 per cm³": 113, "1e18 per cm³": 113, "1e19 per cm³": 109, "1e20 per cm³": 84.3, "1e21 per cm³": 41.2}, "defects_per_cm3_that_lower_it_by": {"a tenth": 2.8e+19, "half": 4.1e+20}, "with_1e20_defects_per_cm3": {"fall_at_300_K_percent": 25, "added_thermal_resistivity_at_300_K_m_K_per_kW": 3.0, "conductivity_at_300_K_with_part_of_the_scattering_W_per_m_K": {"the change of mass alone": 106, "the change of the bonds alone": 83.7}, "other_conductivities_W_per_m_K": {"at 200 K": {"pure": 189, "with_defects": 128}, "at 400 K": {"pure": 78.3, "with_defects": 62.4}, "at 600 K": {"pure": 46.7, "with_defects": 40.3}, "with boundaries that limit free paths to 20 nm, at 300 K": {"pure": 8.41, "with_defects": 7.29}, "with boundaries that limit free paths to 100 nm, at 300 K": {"pure": 23.6, "with_defects": 18.5}, "with boundaries that limit free paths to 1000 nm, at 300 K": {"pure": 63.2, "with_defects": 46.6}}, "below_which_half_of_the_heat_is_carried_by_relaxation_times_at_300_K": {"frequency_THz": {"pure": 2.1}, "free_path_nm": {"pure": 840}}, "mean_scattering_rates_of_phonons_at_300_K_per_ns": {"0.5 THz": {"by_the_defects": 0.0015, "by_their_mass_alone": 0.00064, "by_their_bonds_alone": 0.00089, "in_the_pure_crystal": 0.75}, "1 THz": {"by_the_defects": 0.032, "by_their_mass_alone": 0.011, "by_their_bonds_alone": 0.024, "in_the_pure_crystal": 4.4}, "1.5 THz": {"by_the_defects": 0.23, "by_their_mass_alone": 0.06, "by_their_bonds_alone": 0.2, "in_the_pure_crystal": 3.4}, "2 THz": {"by_the_defects": 1.2, "by_their_mass_alone": 0.22, "by_their_bonds_alone": 1.2, "in_the_pure_crystal": 3.5}, "3 THz": {"by_the_defects": 21, "by_their_mass_alone": 2.1, "by_their_bonds_alone": 20, "in_the_pure_crystal": 24}, "4 THz": {"by_the_defects": 72, "by_their_mass_alone": 2.1, "by_their_bonds_alone": 67, "in_the_pure_crystal": 120}}}, "lowest_resonance": "none up to 4.2 THz, below which over 90% of the pure crystal's heat is carried", "the_guest's_neighbours": [{"to": "4 Ga", "distance_Å": 2.04, "stretching_constant_eV_per_Å2": 7.4}], "P's_neighbours_in_the_pure_crystal": [{"to": "4 Ga", "distance_Å": 2.37, "stretching_constant_eV_per_Å2": 6.7}], "principal_stiffnesses_against_moving_that_atom_alone_eV_per_Å2": {"C": [16.2, 16.2, 16.2], "P in the pure crystal": [13.5, 13.5, 13.5]}}, "PBEsol": {"mean_conductivity_at_300_K_without_free_carriers_W_per_m_K": {"pure": 98.3, "1e17 per cm³": 98.3, "1e18 per cm³": 97.8, "1e19 per cm³": 94.1, "1e20 per cm³": 72.3, "1e21 per cm³": 36.3}, "defects_per_cm3_that_lower_it_by": {"a tenth": 2.6e+19, "half": 4.1e+20}, "with_1e20_defects_per_cm3": {"fall_at_300_K_percent": 26, "added_thermal_resistivity_at_300_K_m_K_per_kW": 3.7, "conductivity_at_300_K_with_part_of_the_scattering_W_per_m_K": {"the change of mass alone": 91.7, "the change of the bonds alone": 72.7}, "other_conductivities_W_per_m_K": {"at 200 K": {"pure": 168, "with_defects": 111}, "at 400 K": {"pure": 66.4, "with_defects": 52.7}, "at 600 K": {"pure": 38.3, "with_defects": 33.2}, "with boundaries that limit free paths to 20 nm, at 300 K": {"pure": 8.13, "with_defects": 6.95}, "with boundaries that limit free paths to 100 nm, at 300 K": {"pure": 22.0, "with_defects": 16.9}, "with boundaries that limit free paths to 1000 nm, at 300 K": {"pure": 56.3, "with_defects": 40.6}}, "below_which_half_of_the_heat_is_carried_by_relaxation_times_at_300_K": {"frequency_THz": {"pure": 2.0}, "free_path_nm": {"pure": 760}}, "mean_scattering_rates_of_phonons_at_300_K_per_ns": {"0.5 THz": {"by_the_defects": 0.0021, "by_their_mass_alone": 0.0008, "by_their_bonds_alone": 0.0013, "in_the_pure_crystal": 0.88}, "1 THz": {"by_the_defects": 0.047, "by_their_mass_alone": 0.014, "by_their_bonds_alone": 0.035, "in_the_pure_crystal": 3.4}, "1.5 THz": {"by_the_defects": 0.36, "by_their_mass_alone": 0.08, "by_their_bonds_alone": 0.31, "in_the_pure_crystal": 3.5}, "2 THz": {"by_the_defects": 2.5, "by_their_mass_alone": 0.34, "by_their_bonds_alone": 2.4, "in_the_pure_crystal": 5.6}, "3 THz": {"by_the_defects": 42, "by_their_mass_alone": 3.3, "by_their_bonds_alone": 40, "in_the_pure_crystal": 32}, "4 THz": {"by_the_defects": 79, "by_their_mass_alone": 2.7, "by_their_bonds_alone": 77, "in_the_pure_crystal": 110}}}, "lowest_resonance": "none up to 4 THz, below which over 90% of the pure crystal's heat is carried", "the_guest's_neighbours": [{"to": "4 Ga", "distance_Å": 2.04, "stretching_constant_eV_per_Å2": 7.4}], "P's_neighbours_in_the_pure_crystal": [{"to": "4 Ga", "distance_Å": 2.37, "stretching_constant_eV_per_Å2": 6.5}], "principal_stiffnesses_against_moving_that_atom_alone_eV_per_Å2": {"C": [15.2, 15.2, 15.2], "P in the pure crystal": [12.5, 12.5, 12.5]}}}, "agreement": "At 300 K, 1e20 of these defects per cm³ lower the mean conductivity by 23% in r²SCAN, 25% in HSE06 and 26% in PBEsol. So the methods roughly agree on the added resistivity, whose largest value is 1.23 times the smallest. Beside that of the P that it replaces, the guest's mean stiffness is 20% higher in r²SCAN, 20% higher in HSE06 and 22% higher in PBEsol. In every method the change of the bonds alone scatters more than that of mass. None of them has a resonance in the range that was searched.", "structure": {"host": {"cell_in_Å": {"r²SCAN": {"a": 5.467}, "HSE06": {"a": 5.463}, "PBEsol": {"a": 5.474}}, "sites_in_r²SCAN": [["Ga", "4a", 0.0, 0.0, 0.0], ["P", "4c", 0.25, 0.25, 0.25]], "starting_structure": "a measured one from the Crystallography Open Database"}, "the_guest's_place_in_r²SCAN_as_fractions_of_the_cell": [0.25, 0.25, 0.25], "nearby_atoms_in_r²SCAN_in_Å_from_the_guest_with_x_along_a_and_y_in_the_plane_of_a_and_b": [["C", 0.0, 0.0, 0.0], ["Ga", -1.17, -1.17, -1.18], ["Ga", 1.18, 1.18, -1.18], ["Ga", 1.18, -1.17, 1.17], ["Ga", -1.17, 1.18, 1.17], ["P", 2.68, 2.68, -0.01], ["P", -2.68, -2.68, -0.01], ["P", -2.68, -0.01, -2.68], ["P", 0.01, 2.68, -2.68], ["P", 2.68, -0.01, 2.68], ["P", 0.01, -2.68, 2.68], ["P", 2.68, -2.68, 0.01], ["P", -0.01, -2.68, -2.68], ["P", 2.68, 0.01, -2.68], ["P", -2.68, 2.68, 0.01], ["P", -2.68, 0.01, 2.68], ["P", -0.01, 2.68, 2.68]]}, "notes": {"on all the methods": ["These values are for this defect alone, spread at random, with no clusters or precipitates. The higher concentrations may be far more than the crystal can dissolve.", "A charged defect comes with free carriers or with other defects that balance its charge, and their own scattering is left out, as is any heat that carriers conduct. For a shallow dopant, the free carriers can scatter more than the dopant does.", "The charge's pull on the ions is included only within the supercell. In 16 tests in r²SCAN, carrying it on to 11 Å by Coulomb's law typically raised the added resistivity by about 10% (from −4 to +21%), so it's probably a little low here, unless other charges screen that pull. The rates at the lowest frequencies typically rose by half, and at most nearly threefold, while some others fell. In 56 more tests it moved the lowest resonance by over 10% in about a tenth, and at most by a factor of two.", "Spin–orbit coupling is left out.", "In r²SCAN, the added resistivity at 1e20 per cm³ changes by under 0.1% without the finest mesh of wavevectors, by relaxation times, and by 1.6% if the second neighbours' own force constants come from the strain alone.", "The pure crystal's own force constants and scattering rates were calculated once beforehand, in 113 core-hours, which the runs below leave out.", "VASP prints its BRMIX warning once in a charged cell's first, rough run, since that starts from neutral atoms' density. That one is harmless."]}, "run_times": ["r²SCAN relaxation in VASP, 2 runs (64 to 216 atoms): 253 to 850 s each on 32 vCPUs (AMD EPYC).", "r²SCAN relaxation in VASP (64 atoms): 66 s on 16 vCPUs (AMD EPYC).", "r²SCAN force constants in VASP (64 atoms): 587 s on 16 vCPUs (AMD EPYC).", "the change in the force constants, and the supercell's stability, 4 runs: 2 s each on 4 vCPUs (AMD EPYC).", "r²SCAN force constants in VASP, 2 runs (216 atoms): 1,677 to 2,139 s each on 32 vCPUs (AMD EPYC).", "the T-matrix, and the Boltzmann equation in phono3py, 3 runs: 275 to 376 s each on 16 vCPUs (AMD EPYC, Intel Xeon).", "the scattering's phase shifts, for any resonances, 3 runs: 82 to 117 s each on 16 vCPUs (AMD EPYC).", "HSE06 relaxation in VASP (64 atoms): 298 s on 16 vCPUs (AMD EPYC).", "HSE06 force constants in VASP (64 atoms): 1,042 s on 16 vCPUs (AMD EPYC).", "PBEsol relaxation in VASP (64 atoms): 38 s on 16 vCPUs (AMD EPYC).", "PBEsol force constants in VASP (64 atoms): 196 s on 16 vCPUs (AMD EPYC)."]}